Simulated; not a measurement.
{"formula": "Sc4NiCu2Zn", "space_group": "R-3m", "property": "Bader charges", "method": {"name": "r²SCAN, with Bader's analysis of the density", "program": "our DFT code", "known_error": "In our tests on over 100 crystals, our DFT code's and VASP's mean charges of an element differed by 0.01 e in the median, and by about 0.3 e at most, in perchlorates, where our DFT code's match a calculation with all the electrons."}, "notes": ["A Bader charge is not an oxidation state: in a salt it's usually smaller, and in an alloy it also counts how the atoms share the space.", "Our own script averages the atoms' charges, and gives any maximum of the density on a bond between two like atoms of a non-metal or metalloid to those atoms.", "Electrons between the atoms, as in an electride, count as an atom's unless the density has a maximum there."], "values": {"mean_charges_e": {"Sc": 1.48, "Ni": -1.77, "Cu": -1.43, "Zn": -1.28}, "mean_basin_volumes_Å3": {"Sc": 11.6, "Ni": 23.1, "Cu": 21.9, "Zn": 22.5}}, "structure": {"cell": {"a": 4.583, "c": 22.392}, "sites": [["Sc", "6c", 0, 0, 0.1204], ["Sc", "6c", 0, 0, 0.3712], ["Ni", "3a", 0, 0, 0], ["Cu", "6c", 0, 0, 0.2461], ["Zn", "3b", 0, 0, 0.5]], "relaxed_in": "r²SCAN", "starting_structure": "a calculated one from the Alexandria database"}, "ground_state": {"method": "r²SCAN", "program": "our DFT code", "energy_above_hull_meV_per_atom": 2, "magnetic_order": "none"}, "run_times": {"this_property": ["Our DFT code, r²SCAN single point with Bader charges (8 atoms, 864 k-points): 30 s on 4 vCPUs (AMD EPYC)."]}}